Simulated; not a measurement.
{"material": "NbRh₃ on ZnO(10-10)", "family": "contacts to zinc oxide and gallium oxide", "design": {"semiconductor": "ZnO", "face": "(10-10)", "contact": "NbRh3"}, "name": "NbRh₃ on ZnO(10-10)", "semiconductor": "ZnO", "semiconductor_face": "(10-10)", "contact": "NbRh3", "contact_structure": "relaxed from COD 1539040", "contact_space_group": "Pm-3m", "spin": "none, so any magnetic order is left out", "terminating_element": null, "segregated_element": null, "method": "Periodic cells of alternating semiconductor and contact, each with two interfaces and its own orientation of the contact, which takes the strain. The learned potential PET-MAD chose each cell's endings and arrangement. Our DFT code then relaxed all but the semiconductor's middle in r²SCAN (PAW, 480 eV). A barrier joins r²SCAN's Fermi level to the bulk's HSE06 band edges through the electrostatic potential in that middle, with spin–orbit coupling in the valence edge. It and the interface energy are means of the cell's two interfaces. The interface energy is against the bulk semiconductor and the strained contact, whose strain energy is the learned potential's, at the chemical potentials given, which are in the middle of any range that is left free, and against the pure element for any added atoms. That with no reservoir has each cell at the potentials that favour it least, of those that the two crystals allow. A relaxation has settled once its forces are under 0.12 eV/Å and the next step promises under 0.03 eV, or once they are under 0.35 eV/Å and two steps have gained under 0.03 eV.", "check_against_measurements": {"summary": "This method failed its comparison with measurements on such contacts. Against published electron barriers of 28 contacts on ZnO and β-Ga₂O₃, it was 0.57 eV off (root mean square), and 0.28 eV too low on average. The difference between two contacts was 0.75 eV off, which is worse than the 0.25 eV of predicting none, as it makes barriers vary with the metal far more than measured ones do. Compounds and interface energies are unchecked. That comparison came before the search was made to favour stoichiometric faces, and a rerun of most of its cases was still worse than predicting none. The calculated gaps of ZnO and β-Ga₂O₃ are only 2.50 and 4.19 eV, against a measured 3.35 (as quoted in Allen's thesis, University of Canterbury, 2008) and 4.88 (as quoted by Mock et al., Physical Review B 96, 245205, 2017), so hole barriers are probably too low. So these values are this method's, and aren't known to be a real contact's.", "properties": {}}, "notes": ["with one cell, the barrier is that of the arrangement found, and another search could give a different one", "every interface is clean and at 0 K; the search lets the outer 3 to 4 Å of each crystal mix, which for a reactive metal can take up most or all of the contact, as that may be only 11 Å thick", "the search is short and can miss the lowest arrangement, and the barriers have no image lowering or band bending", "the k-mesh is shifted to leave out the zone's centre, so states at a band's very edge aren't sampled; a negative barrier means that the Fermi level lies in the band, and its size is rough", "VASP supplied the band edges' small steps from the k-mesh to the true extrema, and the spin–orbit shift", "in choosing the cells, any more or less O than a stoichiometric face has was priced at whichever end of the semiconductor's range of chemical potentials favours it least"], "caution": "Some of these results are doubtful; see the notes after them.", "electron_barrier_eV": 0.04, "hole_barrier_eV": 2.46, "hse06_band_gap_eV": 2.5, "interface_energy_J_per_m2": 1.87, "interface_energy_with_no_reservoir_J_per_m2": 1.87, "values_are": "means over the cells", "cells_without_a_result": 0, "barrier_standard_error_eV": 0.27, "barrier_standard_error_is": "from the 0.27 eV by which such a contact's cells usually scatter", "chemical_potentials_against_the_elements_eV": {"Zn": -1.64, "O": -1.64, "Nb": -1.15, "Rh": -0.38}, "cells": [{"contact_face": "(111)", "contact_strains_percent": [2.6, -4.4], "area_angstrom2": 50.8, "formula": "Nb12O54Rh36Zn54", "electron_barrier_eV": 0.04, "hole_barrier_eV": 2.46, "interface_energy_J_per_m2": 1.87, "k_mesh": [6, 4, 1], "largest_force_eV_per_angstrom": 0.059, "relaxation_settled": true, "thickest_mixed_layer_angstrom": 0.0, "contact_atoms": 48, "contact_atoms_over_3.6_angstrom_from_the_semiconductors": 32, "structure_from_the_learned_potential": {"lattice_angstrom": [[0.0, 5.226, 0.0], [-9.716, 0.0, 0.0], [-2.323, 0.01, 39.313]], "species": ["Nb", "Nb", "Rh", "Rh", "Rh", "Rh", "Rh", "Rh", "Rh", "Rh", "Rh", "Rh", "Rh", "Rh", "Nb", "Nb", "O", "Zn", "O", "O", "Zn", "Zn", "Zn", "O", "Zn", "O", "O", "Zn", "O", "Zn", "O", "O", "Zn", "Zn", "Zn", "O", "Zn", "O", "Zn", "O", "O", "O", "O", "Zn", "Zn", "Zn", "Zn", "O", "Zn", "O", "Zn", "O", "Zn", "O", "Zn", "O", "Zn", "O", "Zn", "O", "Zn", "O", "Zn", "O", "Zn", "O", "Zn", "O", "Zn", "O", "Zn", "O", "Zn", "O", "Zn", "O", "Zn", "O", "Zn", "O", "Zn", "O", "Zn", "O", "Zn", "O", "Zn", "O", "Zn", "O", "Zn", "O", "Zn", "O", "Zn", "Zn", "Zn", "O", "O", "O", "O", "Zn", "O", "Zn", "O", "Zn", "Zn", "Zn", "O", "O", "Zn", "O", "Zn", "O", "O", "Zn", "O", "Zn", "Zn", "Zn", "O", "O", "Zn", "O", "Nb", "Nb", "Rh", "Rh", "Rh", "Rh", "Rh", "Rh", "Rh", "Rh", "Rh", "Rh", "Rh", "Rh", "Nb", "Nb", "Nb", "Nb", "Rh", "Rh", "Rh", "Rh", "Rh", "Rh", "Nb", "Nb", "Rh", "Rh", "Rh", "Rh", "Rh", "Rh"], "cartesian_positions_angstrom": [[-7.858, 1.974, -16.314], [-2.969, 4.587, -16.281], [-0.558, 3.279, -16.353], [-5.333, 3.32, -16.334], [-7.775, 4.573, -16.325], [-5.424, 0.686, -16.263], [-2.924, 1.942, -16.24], [-0.486, 0.67, -16.256], [-8.762, 3.268, -14.187], [-6.29, 2.188, -14.177], [-1.423, 4.508, -14.14], [-8.57, 0.616, -14.118], [-3.879, 0.657, -14.098], [-3.777, 3.271, -14.064], [-1.269, 1.831, -13.889], [-6.189, 4.834, -13.4], [-7.629, 0.19, -12.133], [-7.783, 2.347, -12.085], [-4.888, 0.288, -12.052], [-1.394, 1.334, -12.057], [-4.97, 2.364, -12.019], [-2.326, 3.299, -11.965], [-1.586, 0.233, -10.392], [-8.08, 3.062, -10.311], [-8.075, 5.051, -10.242], [-4.883, 3.087, -10.208], [-1.698, 3.465, -10.172], [-4.827, 5.07, -10.132], [-9.656, 0.624, -9.405], [-0.058, 2.616, -9.408], [-3.214, 0.643, -9.353], [-6.474, 0.492, -9.307], [-6.51, 2.462, -9.249], [-3.238, 2.604, -9.23], [-9.716, 5.215, -7.508], [-0.003, 3.228, -7.537], [-3.214, 5.226, -7.451], [-6.49, 3.188, -7.45], [-6.482, 5.166, -7.399], [-3.244, 3.249, -7.413], [-1.594, 0.636, -6.557], [-4.848, 0.611, -6.542], [-8.114, 0.608, -6.546], [-8.136, 2.588, -6.531], [-1.592, 2.617, -6.524], [-4.866, 2.588, -6.498], [-4.856, 0.002, -4.649], [-4.86, 3.251, -4.664], [-1.617, 0.012, -4.664], [-1.616, 3.256, -4.678], [-8.101, -0.0, -4.654], [-8.1, 3.243, -4.687], [-6.478, 2.62, -3.74], [-6.478, 0.64, -3.74], [-3.239, 2.62, -3.74], [-3.239, 0.64, -3.74], [0.0, 2.62, -3.74], [0.0, 0.64, -3.74], [-3.239, 0.008, -1.87], [-3.239, 3.253, -1.87], [0.0, 0.008, -1.87], [0.0, 3.253, -1.87], [-6.478, 0.008, -1.87], [-6.478, 3.253, -1.87], [-4.858, 2.62, -0.935], [-4.858, 0.64, -0.935], [-1.619, 2.62, -0.935], [-1.619, 0.64, -0.935], [-8.097, 2.62, -0.935], [-8.097, 0.64, -0.935], [-1.619, 0.008, 0.935], [-1.619, 3.253, 0.935], [-8.097, 0.008, 0.935], [-8.097, 3.253, 0.935], [-4.858, 0.008, 0.935], [-4.858, 3.253, 0.935], [-3.239, 2.62, 1.87], [-3.239, 0.64, 1.87], [0.0, 2.62, 1.87], [0.0, 0.64, 1.87], [-6.478, 2.62, 1.87], [-6.478, 0.64, 1.87], [0.0, 0.008, 3.74], [0.0, 3.253, 3.74], [-6.478, 0.008, 3.74], [-6.478, 3.253, 3.74], [-3.239, 0.008, 3.74], [-3.239, 3.253, 3.74], [-1.622, 2.627, 4.666], [-1.623, 0.645, 4.676], [-8.099, 2.618, 4.651], [-8.095, 0.64, 4.663], [-4.854, 2.615, 4.656], [-4.855, 0.633, 4.685], [-8.09, 5.207, 6.499], [-1.647, 5.237, 6.524], [-4.82, 5.207, 6.531], [-4.84, 3.228, 6.546], [-8.105, 3.231, 6.542], [-1.645, 3.256, 6.556], [-9.711, 0.646, 7.411], [-6.472, 2.563, 7.402], [-6.465, 0.585, 7.448], [-0.024, 2.623, 7.452], [-3.236, 0.624, 7.535], [-3.239, 2.611, 7.51], [-9.719, 5.231, 9.23], [-6.445, 5.089, 9.249], [-6.481, 3.118, 9.309], [-0.023, 3.268, 9.35], [-3.181, 5.241, 9.407], [-3.3, 3.249, 9.404], [-8.128, 2.472, 10.136], [-1.54, 0.869, 10.167], [-8.073, 0.489, 10.206], [-4.88, 2.454, 10.248], [-4.875, 0.465, 10.309], [-1.652, 2.86, 10.388], [-0.911, 0.714, 11.964], [-7.986, 4.995, 12.018], [-1.849, 3.97, 12.045], [-8.069, 2.915, 12.057], [-5.167, 4.981, 12.086], [-5.326, 2.814, 12.141], [-6.77, 2.228, 13.406], [-1.97, 4.449, 13.876], [-9.184, 0.668, 14.065], [-4.389, 3.235, 14.114], [-9.073, 3.28, 14.096], [-1.822, 1.904, 14.143], [-6.668, 4.812, 14.177], [-4.19, 0.66, 14.193], [-0.32, 4.564, 16.239], [-2.758, 3.292, 16.256], [-7.534, 3.309, 16.262], [-5.185, 1.969, 16.324], [-7.627, 0.718, 16.336], [-2.684, 0.675, 16.36], [-0.277, 1.984, 16.279], [-5.105, 4.593, 16.314], [-8.441, 4.602, 18.467], [-3.613, 1.978, 18.504], [-8.419, 1.995, 18.559], [-3.556, 4.594, 18.56], [-1.153, 3.283, 18.522], [-6.01, 0.682, 18.555], [-1.129, 0.668, 18.542], [-6.015, 3.293, 18.547], [-6.846, 1.99, 20.846], [-1.958, 4.592, 20.808], [-6.863, 4.608, 20.754], [-2.01, 1.983, 20.755], [-9.266, 0.681, 20.769], [-4.436, 3.282, 20.774], [-9.272, 3.294, 20.76], [-4.413, 0.67, 20.794]]}, "structure_relaxed_in_r2scan": {"lattice_angstrom": [[0.0, 5.226, 0.0], [-9.716, 0.0, 0.0], [-2.33, 0.002, 39.305]], "species": ["Nb", "Nb", "Rh", "Rh", "Rh", "Rh", "Rh", "Rh", "Rh", "Rh", "Rh", "Rh", "Rh", "Rh", "Nb", "Nb", "O", "Zn", "O", "O", "Zn", "Zn", "Zn", "O", "Zn", "O", "O", "Zn", "O", "Zn", "O", "O", "Zn", "Zn", "Zn", "O", "Zn", "O", "Zn", "O", "O", "O", "O", "Zn", "Zn", "Zn", "Zn", "O", "Zn", "O", "Zn", "O", "Zn", "O", "Zn", "O", "Zn", "O", "Zn", "O", "Zn", "O", "Zn", "O", "Zn", "O", "Zn", "O", "Zn", "O", "Zn", "O", "Zn", "O", "Zn", "O", "Zn", "O", "Zn", "O", "Zn", "O", "Zn", "O", "Zn", "O", "Zn", "O", "Zn", "O", "Zn", "O", "Zn", "O", "Zn", "Zn", "Zn", "O", "O", "O", "O", "Zn", "O", "Zn", "O", "Zn", "Zn", "Zn", "O", "O", "Zn", "O", "Zn", "O", "O", "Zn", "O", "Zn", "Zn", "Zn", "O", "O", "Zn", "O", "Nb", "Nb", "Rh", "Rh", "Rh", "Rh", "Rh", "Rh", "Rh", "Rh", "Rh", "Rh", "Rh", "Rh", "Nb", "Nb", "Nb", "Nb", "Rh", "Rh", "Rh", "Rh", "Rh", "Rh", "Nb", "Nb", "Rh", "Rh", "Rh", "Rh", "Rh", "Rh"], "cartesian_positions_angstrom": [[-7.849, 1.98, -16.284], [-2.97, 4.593, -16.246], [-0.55, 3.294, -16.357], [-5.33, 3.318, -16.354], [-7.763, 4.587, -16.332], [-5.411, 0.684, -16.242], [-2.927, 1.97, -16.252], [-0.492, 0.688, -16.261], [-8.742, 3.291, -14.189], [-6.284, 2.234, -14.168], [-1.4, 4.514, -14.132], [-8.586, 0.627, -14.122], [-3.861, 0.662, -14.105], [-3.758, 3.265, -14.047], [-1.248, 1.849, -13.894], [-6.173, 4.871, -13.425], [-7.603, 0.227, -12.136], [-7.787, 2.343, -12.098], [-4.891, 0.318, -12.052], [-1.406, 1.314, -12.071], [-4.957, 2.397, -12.013], [-2.376, 3.28, -11.956], [-1.587, 0.233, -10.409], [-8.089, 3.067, -10.31], [-8.069, 5.055, -10.28], [-4.897, 3.098, -10.173], [-1.709, 3.468, -10.17], [-4.837, 5.08, -10.162], [-9.655, 0.623, -9.41], [-0.065, 2.616, -9.432], [-3.216, 0.643, -9.351], [-6.481, 0.5, -9.297], [-6.524, 2.47, -9.252], [-3.246, 2.607, -9.235], [-9.717, 5.212, -7.53], [-0.008, 3.227, -7.535], [-3.215, 5.224, -7.47], [-6.497, 3.189, -7.433], [-6.485, 5.166, -7.414], [-3.247, 3.249, -7.401], [-1.594, 0.633, -6.556], [-4.848, 0.609, -6.54], [-8.119, 0.606, -6.543], [-8.143, 2.585, -6.537], [-1.594, 2.615, -6.532], [-4.869, 2.586, -6.504], [-4.856, 0.001, -4.66], [-4.86, 3.25, -4.656], [-1.616, 0.01, -4.677], [-1.616, 3.254, -4.672], [-8.101, -0.002, -4.666], [-8.102, 3.243, -4.679], [-6.478, 2.62, -3.74], [-6.478, 0.64, -3.74], [-3.239, 2.62, -3.74], [-3.239, 0.64, -3.74], [0.0, 2.62, -3.74], [0.0, 0.64, -3.74], [-3.239, 0.008, -1.87], [-3.239, 3.253, -1.87], [0.0, 0.008, -1.87], [0.0, 3.253, -1.87], [-6.478, 0.008, -1.87], [-6.478, 3.253, -1.87], [-4.858, 2.62, -0.935], [-4.858, 0.64, -0.935], [-1.619, 2.62, -0.935], [-1.619, 0.64, -0.935], [-8.097, 2.62, -0.935], [-8.097, 0.64, -0.935], [-1.619, 0.008, 0.935], [-1.619, 3.253, 0.935], [-8.097, 0.008, 0.935], [-8.097, 3.253, 0.935], [-4.858, 0.008, 0.935], [-4.858, 3.253, 0.935], [-3.239, 2.62, 1.87], [-3.239, 0.64, 1.87], [0.0, 2.62, 1.87], [0.0, 0.64, 1.87], [-6.478, 2.62, 1.87], [-6.478, 0.64, 1.87], [0.0, 0.008, 3.74], [0.0, 3.253, 3.74], [-6.478, 0.008, 3.74], [-6.478, 3.253, 3.74], [-3.239, 0.008, 3.74], [-3.239, 3.253, 3.74], [-1.622, 2.624, 4.677], [-1.623, 0.642, 4.672], [-8.099, 2.615, 4.661], [-8.095, 0.639, 4.656], [-4.854, 2.612, 4.666], [-4.854, 0.632, 4.678], [-8.087, 5.204, 6.504], [-1.646, 5.233, 6.532], [-4.813, 5.203, 6.537], [-4.837, 3.224, 6.542], [-8.108, 3.227, 6.539], [-1.646, 3.251, 6.556], [-9.709, 0.644, 7.4], [-6.471, 2.56, 7.414], [-6.46, 0.583, 7.433], [-0.025, 2.618, 7.47], [-3.232, 0.621, 7.534], [-3.24, 2.606, 7.53], [-9.711, 5.23, 9.235], [-6.434, 5.092, 9.252], [-6.477, 3.122, 9.297], [-0.024, 3.266, 9.35], [-3.176, 5.239, 9.432], [-3.304, 3.245, 9.409], [-8.12, 2.477, 10.164], [-1.532, 0.867, 10.168], [-8.06, 0.495, 10.173], [-4.889, 2.452, 10.28], [-4.869, 0.464, 10.311], [-1.655, 2.858, 10.406], [-0.869, 0.68, 11.956], [-8.003, 5.018, 12.013], [-1.839, 3.942, 12.066], [-8.067, 2.939, 12.053], [-5.172, 4.965, 12.098], [-5.356, 2.849, 12.138], [-6.785, 2.265, 13.426], [-1.993, 4.466, 13.89], [-9.203, 0.657, 14.048], [-4.372, 3.246, 14.122], [-9.097, 3.28, 14.106], [-1.843, 1.907, 14.135], [-6.676, 4.855, 14.168], [-4.216, 0.683, 14.19], [-0.315, 4.587, 16.253], [-2.751, 3.306, 16.262], [-7.546, 3.301, 16.242], [-5.196, 1.978, 16.333], [-7.628, 0.71, 16.355], [-2.693, 0.685, 16.359], [-0.273, 1.985, 16.247], [-5.11, 4.597, 16.284], [-8.44, 4.609, 18.484], [-3.612, 1.983, 18.522], [-8.43, 2.002, 18.558], [-3.559, 4.6, 18.559], [-1.149, 3.286, 18.509], [-6.005, 0.687, 18.551], [-1.133, 0.676, 18.533], [-6.012, 3.304, 18.541], [-6.849, 1.995, 20.822], [-1.96, 4.595, 20.784], [-6.858, 4.614, 20.749], [-2.012, 1.987, 20.748], [-9.275, 0.69, 20.766], [-4.438, 3.289, 20.774], [-9.283, 3.299, 20.756], [-4.423, 0.672, 20.798]]}}], "notes_on_the_results": {"notes": ["at electron barriers under 0.37 eV the Fermi level is inside r²SCAN's own conduction band, whose electrons may hold the barrier up"]}, "run_times": ["structure search with the learned potential PET-MAD (156 atoms): 700 s on 16 vCPUs (AMD EPYC).", "r²SCAN relaxation in our DFT code (156 atoms): 369 s on 16 vCPUs (Intel Xeon).", "r²SCAN single point in our DFT code (156 atoms): 1,060 s on 16 vCPUs (AMD EPYC)."]}